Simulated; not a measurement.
{"formula": "Mn3Ir", "space_group": "Pm-3m", "property": "magnetic ground state among collinear orders", "method": {"name": "r²SCAN", "program": "dft", "known_error": "On metals of V to Ni other than oxides and halides in our tests, it told rightly whether a magnet has a net moment or is an antiferromagnet in 82 of 96, made strong magnets' net moments 14% too large on average, and gave moments to 13 of 22 that have no magnetic order."}, "notes": ["The moments are spins alone, and a site's is that within a sphere whose radius is about 0.4 of its atom's shortest bond.", "The values with spin–orbit coupling rest on a further run, with no atom moved and the spins started along c. All the others leave it out.", "Moments that are too large can reverse the polarisation's sign, as they do in iron.", "In our tests r²SCAN made most magnetic metals' net moments too large, a few by over half. A weak moment can be several times too large, and even a large one may not be real.", "r²SCAN's large moments on Mn made several metals' volumes over 5% too large in our tests."], "caution": "Some of these results are doubtful; see the notes after them.", "structure": {"cell": {"a": 3.817}, "sites": [["Mn", "3c", 0, 0.5, 0.5], ["Ir", "1a", 0, 0, 0]], "relaxed_in": "r²SCAN", "starting_structure": "a calculated one from the Alexandria database"}, "values": {"magnetic_order": "ferrimagnetic", "kind_of_order_is_decided_in_this_method": true, "net_moment_μB_per_formula_unit": 3.7, "magnetisation_T": 0.78, "site_moments_μB": {"Mn": [3.64, -3.74], "Ir": 0.14}, "spin_polarisation_at_fermi_level_percent": -37, "with_spin_orbit": {"sizes_of_spin_moments_μB": {"Mn": 3.67}, "net_spin_moment_μB_per_formula_unit": 3.71}, "without_it_on_the_same_k_points": {"sizes_of_spin_moments_μB": {"Mn": 3.68}, "net_spin_moment_μB_per_formula_unit": 3.71}, "list_of_orders": [{"order": "the ground state's order (spins opposed in 2/3 of the Mn–Mn pairs at 2.77 Å and none at 3.91 Å)", "energy_meV_per_magnetic_atom": -350}, {"order": "spins opposed in 1/3 of the Mn–Mn pairs at 2.77 Å and 1/3 at 3.91 Å", "energy_meV_per_magnetic_atom": -300}, {"order": "spins opposed in 2/3 of the Mn–Mn pairs at 2.77 Å and 1/3 at 3.91 Å", "energy_meV_per_magnetic_atom": -290}, {"order": "spins opposed in half of the Mn–Mn pairs at 2.77 Å and all at 3.91 Å", "energy_meV_per_magnetic_atom": -194}, {"order": "parallel spins", "energy_meV_per_magnetic_atom": 0}]}, "ground_state": {"method": "r²SCAN", "program": "dft", "energy_above_hull_meV_per_atom": 0}, "notes_on_the_results": {"notes": ["By their coarse meshes of k-points, the list's energies can be several meV off.", "The polarisation is averaged over about 0.1 eV, and is negative since it favours the minority spin.", "Spins are opposed in 2/3 of the Mn–Mn pairs at 2.70 Å and in none at 3.82 Å.", "This is the lowest state found from six collinear starts. The list's distances and energies, per Mn, are from rougher runs with fewer k-points, on the structure relaxed from parallel spins. With the two compared states relaxed and with the full k-points, this state lies 399 meV per Mn below parallel spins.", "By our own fit to the orders' energies, the couplings compete. So a non-collinear order, which this search leaves out, is likely to be lower.", "In its magnetic order, a distortion strains the crystal by up to 2.3%, which is averaged out in the structure that is given."]}}